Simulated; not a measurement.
{"material": "YNi2Ge2", "space_group": "I4/mmm (139)", "method": "Plane-wave PAW DFT in our DFT code, on a perfect, fully ordered crystal, which may really be disordered, or stable only at another pressure or temperature. The main method, r²SCAN, relaxed it at 0 K within its space group, and searched its primitive cell for a lower electronic or magnetic state. Its Fermi surface is in r²SCAN, PBEsol, LAK (the meta-GGA of Lebeda, Aschebrock and Kümmel), HSE06 and r²SCAN with spin–orbit coupling, all from that structure and any moments, with no further search. Spin–orbit coupling is left out unless it's named. The interpolated bands were cut into sheets at a row of energies, for a thermal mean at 295 K, and Chambers's formula was summed over the electrons' semiclassical orbits on them, without magnetic breakdown. Except in any section on phonons, the scattering isn't calculated. Every state is assumed to have either the same mean free path λ or the same relaxation time, whose size then cancels from the weak-field Hall coefficient. In r²SCAN with spin–orbit coupling the sheets are the program's coarser ones, since the run with the usual ones failed. The Hall tensors for assumed scattering in r²SCAN with spin–orbit coupling, at 295 K, and any bands' parts of them, come instead from further runs, in which our own code summed the weak-field limit of Chambers's formula over the sheets' triangles, with no orbits. Those sheets were cut at the usual accuracy.", "definitions": "The Hall tensor R is that of E = (R B) × J, and is negative for electrons. Its mean is a third of its trace. The Hall density is 1/|eR|, from that mean, and counts the carriers only for a single round pocket. ρλ is the resistivity times an equal path, and its mean is that of the mean conductivity. The Hall mobility is the size of the mean R over the mean resistivity, so in an anisotropic metal it mixes directions. It's left out where the anisotropy is extreme, or puts it above the mobility for every choice of axes. The ballistic conductance is per area of the named plane. x lies along a, y in the plane of a and b, and z at right angles to both.", "tests": "Our tests, as shares of a Hall tensor's largest component (or of 0.5e-10 m³/C, if that is more), for assumed scattering: in the main method, finer meshes and sheets moved about 4,000 metals' tensors at 0 K by a median 0.3%, about one in 100 by over 10%, and the worst by 56%. Our own sum over the triangles stands in for the orbits where the usual sheets failed, where ρλ differs over tenfold between directions, or where the tensors at 0 and 295 K lie very far apart. In PBEsol, VASP with BoltzTraP2 repeated 131 cells of up to 8 atoms within a median 2.5% for equal paths and 5% for equal times, though a tenth were over about 20% off, and the worst 73%. The finer settings moved the mean transverse magnetoresistance at 100 T nm by a median 0.3% of itself and up to 20%, where it's over 0.001%. HSE06's k-mesh is twice as coarse as the others', and neither it nor the phonons' meshes were tested.", "lab_check": "Our Hall coefficients missed their lab check, which was fixed beforehand for equal paths. In 15 nonmagnetic compounds at room temperature, two of them silicides and none an aluminide, the main method's differed from the measured ones by a median 59%, with one sign wrong, and 5 of 14 elements' signs were wrong too. For equal times the compounds' differed by 57%, with no sign wrong. With the phonons' own scattering they differed by 39%, with no sign wrong, in the 14 that gave a value. Most of the measurements are of films or were read off figures, and three doubtful ones were left out. Other studies of three of our worst misses, which we looked for only afterwards, differ from those used by up to tenfold and lie nearer to ours, so these figures may overstate our errors up to twofold.", "series": ["Crystals in I4/mmm with 2 Ge, 2 Ni and 1 X in the primitive cell: Hall coefficients", "Crystals in I4/mmm with 2 Ge, 1 Y and 2 X in the primitive cell: Hall coefficients", "Crystals in I4/mmm with 2 Ni, 1 Y and 2 X in the primitive cell: Hall coefficients"], "doubts": ["Some of these results are doubtful; see the notes after them."], "with_the_phonons'_scattering": "Its phonons weren't calculated, so its stability is unchecked too.", "Hall_coefficient_at_295_K_for_assumed_scattering_1e-10_m3_C": {"r²SCAN": {"equal_mean_free_paths": {"field along a": 0.935, "field along c": -1.04, "mean": 0.277}, "equal_relaxation_times": {"field along a": 2.09, "field along c": -1.2, "mean": 0.993}}, "PBEsol": {"equal_mean_free_paths": {"field along a": 0.957, "field along c": -0.916, "mean": 0.333}, "equal_relaxation_times": {"field along a": 2.04, "field along c": -1.13, "mean": 0.979}}, "LAK": {"equal_mean_free_paths": {"field along a": 0.933, "field along c": -0.876, "mean": 0.33}, "equal_relaxation_times": {"field along a": 2.1, "field along c": -1.09, "mean": 1.03}}, "HSE06": {"equal_mean_free_paths": {"field along a": 0.768, "field along c": -1.05, "mean": 0.16}, "equal_relaxation_times": {"field along a": 1.91, "field along c": -0.985, "mean": 0.948}}, "r²SCAN with spin–orbit coupling": {"equal_mean_free_paths": {"field along a": 0.981, "field along c": -1.03, "mean": 0.311}, "equal_relaxation_times": {"field along a": 2.14, "field along c": -1.13, "mean": 1.05}}}, "its_mean_for_equal_paths": {"sign": "All 5 methods with a value have it positive, though they share that assumption.", "range_across_methods_1e-10_m3_C": 0.173, "as_percent_of_their_mean_size": 61.0}, "from_that_mean": {"r²SCAN": {"sign": "as of holes", "Hall_density_1e22_per_cm3": 22.5, "Hall_density_per_atom": 3.58, "Hall_mobility_for_each_nm_of_path_cm2_V_s": 0.248}, "PBEsol": {"sign": "as of holes", "Hall_density_1e22_per_cm3": 18.7, "Hall_density_per_atom": 2.98, "Hall_mobility_for_each_nm_of_path_cm2_V_s": 0.301}, "LAK": {"sign": "as of holes", "Hall_density_1e22_per_cm3": 18.9, "Hall_density_per_atom": 3.01, "Hall_mobility_for_each_nm_of_path_cm2_V_s": 0.296}, "HSE06": {"sign": "as of holes", "Hall_density_1e22_per_cm3": 38.9, "Hall_density_per_atom": 6.19, "Hall_mobility_for_each_nm_of_path_cm2_V_s": 0.146}, "r²SCAN with spin–orbit coupling": {"sign": "as of holes", "Hall_density_1e22_per_cm3": 20.1, "Hall_density_per_atom": 3.19, "Hall_mobility_for_each_nm_of_path_cm2_V_s": 0.277}}, "by_band_in_r²SCAN_for_equal_paths": {"about": "The bands near the Fermi level, upwards in energy, but for those with next to no part. Two that a screw axis sticks together on a face of the zone count as one.", "bands": [{"percent_of_the_conductivity": 24.6, "part_of_the_mean_Hall_coefficient_1e-10_m3_C": 1.43}, {"percent_of_the_conductivity": 51.3, "part_of_the_mean_Hall_coefficient_1e-10_m3_C": -0.452}, {"percent_of_the_conductivity": 24.1, "part_of_the_mean_Hall_coefficient_1e-10_m3_C": -0.701}]}, "magnetoresistance": {"about": "The rise of the resistivity in a field, in % and to no finer than 0.001, for equal paths. It depends only on the field times the path. A mean is over fields and currents along x, y and z. These values have no lab check.", "transverse_mean": {"r²SCAN": {"100 T nm": 0.92, "1000 T nm": 20.0}, "PBEsol": {"100 T nm": 0.92, "1000 T nm": 21.0}, "LAK": {"100 T nm": 0.94, "1000 T nm": 21.0}, "HSE06": {"100 T nm": 0.95, "1000 T nm": 20.0}, "r²SCAN with spin–orbit coupling": {"100 T nm": 0.85, "1000 T nm": 20.0}}, "longitudinal_mean": {"r²SCAN": {"100 T nm": 0.44, "1000 T nm": 9.1}, "PBEsol": {"100 T nm": 0.45, "1000 T nm": 9.5}, "LAK": {"100 T nm": 0.46, "1000 T nm": 9.6}, "HSE06": {"100 T nm": 0.47, "1000 T nm": 9.6}, "r²SCAN with spin–orbit coupling": {"100 T nm": 0.4, "1000 T nm": 8.8}}, "in_r²SCAN_at_100_T_nm": {"field along x": {"current along x": 0.39, "current along y": 0.66, "current along z": 1.4}, "field along y": {"current along x": 0.66, "current along y": 0.39, "current along z": 1.4}, "field along z": {"current along x": 0.68, "current along y": 0.68, "current along z": 0.54}}}, "Fermi_surface": {"r²SCAN": {"rho_lambda_1e-16_ohm_m2": {"along a": 12.4, "along c": 9.4, "mean": 11.2}, "mean_speed_1e5_m_s": 5.48, "ballistic_conductance_1e15_S_m2": {"(001)": 0.713, "(100)": 0.621, "(110)": 0.603, "(101)": 0.664, "(111)": 0.63}}, "PBEsol": {"rho_lambda_1e-16_ohm_m2": {"along a": 12.4, "along c": 9.15, "mean": 11.1}, "mean_speed_1e5_m_s": 5.22, "ballistic_conductance_1e15_S_m2": {"(001)": 0.73, "(100)": 0.622, "(110)": 0.605, "(101)": 0.669, "(111)": 0.635}}, "LAK": {"rho_lambda_1e-16_ohm_m2": {"along a": 12.3, "along c": 9.42, "mean": 11.2}, "mean_speed_1e5_m_s": 5.44, "ballistic_conductance_1e15_S_m2": {"(001)": 0.713, "(100)": 0.624, "(110)": 0.605, "(101)": 0.667, "(111)": 0.631}}, "HSE06": {"rho_lambda_1e-16_ohm_m2": {"along a": 12.6, "along c": 8.71, "mean": 11.0}, "mean_speed_1e5_m_s": 7.35, "ballistic_conductance_1e15_S_m2": {"(001)": 0.763, "(100)": 0.626, "(110)": 0.606, "(101)": 0.67, "(111)": 0.63}}, "r²SCAN with spin–orbit coupling": {"rho_lambda_1e-16_ohm_m2": {"along a": 12.4, "along c": 9.49, "mean": 11.2}, "mean_speed_1e5_m_s": 5.43, "ballistic_conductance_1e15_S_m2": {"(001)": 0.708, "(100)": 0.619, "(110)": 0.602, "(101)": 0.662, "(111)": 0.629}}}, "at_0_K": {"Hall_coefficient_1e-10_m3_C": {"r²SCAN": {"equal_mean_free_paths": {"field along a": 0.894, "field along c": -1.37, "mean": 0.139}, "equal_relaxation_times": {"field along a": 2.13, "field along c": -1.29, "mean": 0.992}}}, "largest_change_of_a_component_with_finer_meshes_and_sheets_in_r²SCAN": {"equal_mean_free_paths": {"1e-10_m3_C": 0.001, "percent_of_the_largest_component": 0.1}, "equal_relaxation_times": {"1e-10_m3_C": 0.0, "percent_of_the_largest_component": 0.0}}}, "copper_calculated_likewise": {"Hall_coefficient_at_295_K_1e-10_m3_C": {"with_the_phonons'_scattering": {"r²SCAN": -0.399, "PBEsol": -0.389, "RPBE": -0.477}, "equal_mean_free_paths": {"r²SCAN": -0.357, "PBEsol": -0.358, "LAK": -0.35, "HSE06": -0.375}, "equal_relaxation_times": {"r²SCAN": -0.452, "PBEsol": -0.453, "LAK": -0.444, "HSE06": -0.472}}, "transverse_magnetoresistance_at_100_T_nm_percent": {"r²SCAN": 0.027, "PBEsol": 0.027, "LAK": 0.027, "HSE06": 0.028}}, "structure_in_r²SCAN": {"conventional_cell": {"lengths_A": [4.0383, 4.0383, 9.7522], "angles_deg": [90.0, 90.0, 90.0]}, "primitive_vectors_A": [[-2.0191, 2.0191, 4.8761], [2.0191, -2.0191, 4.8761], [2.0191, 2.0191, -4.8761]], "fractional_sites": [["Y", 0.0, 0.0, 0.0], ["Ni", 0.75, 0.25, 0.5], ["Ni", 0.25, 0.75, 0.5], ["Ge", 0.3706, 0.3706, 0.0], ["Ge", 0.6294, 0.6294, 0.0]]}, "notes_on_the_results": {"doubts": ["In HSE06 the program warned of a possible lower state, with a gap or unpaired spins, though true metals can get that warning too. None was searched for.", "In r²SCAN its bands' parts of the mean Hall coefficient for equal paths nearly cancel, so unequal scattering could change even its sign."]}, "run_times": ["r²SCAN relaxation of the crystal, with a search for lower electronic states, in our DFT code (5 atoms): 286 s on 32 vCPUs (Intel Xeon).", "r²SCAN Fermi sheets at 295 K, with their orbits in a magnetic field, in our DFT code (5 atoms): 476 s on 16 vCPUs (AMD EPYC 9755).", "r²SCAN Fermi sheets at 0 K, with their orbits in a magnetic field, in our DFT code, 2 runs (5 atoms): 28 to 90 s each on 16 vCPUs (AMD EPYC 9755).", "PBEsol Fermi sheets at 295 K, with their orbits in a magnetic field, in our DFT code (5 atoms): 242 s on 16 vCPUs (AMD EPYC 9755).", "LAK Fermi sheets at 295 K, with their orbits in a magnetic field, in our DFT code (5 atoms): 163 s on 16 vCPUs (Intel Xeon).", "HSE06 Fermi sheets at 295 K, with their orbits in a magnetic field, in our DFT code (5 atoms): 131 s on 16 vCPUs (AMD EPYC).", "r²SCAN with spin–orbit coupling Fermi sheets at 295 K, with their orbits in a magnetic field, in our DFT code, in which at least one calculation stopped for want of memory: 157 s on 16 vCPUs (Intel Xeon).", "r²SCAN with spin–orbit coupling Fermi sheets at 295 K, with their orbits in a magnetic field, in our DFT code (5 atoms): 63 s on 16 vCPUs (Intel Xeon).", "r²SCAN with spin–orbit coupling Fermi sheets at 295 K, for the sum over their triangles, in our DFT code, 2 runs (5 atoms): 136 to 806 s each on 16 vCPUs (Intel Xeon)."]}